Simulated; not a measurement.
{"formula": "CaPtF6", "space_group": "P-31c", "property": "orbital make-up of the electronic states", "method": {"name": "r²SCAN, with Löwdin's projections of the states", "program": "our DFT code", "known_error": "In our tests on 61 crystals, our DFT code and VASP agreed within 0.05 eV on a centre and 1 point on a share nine times in ten, but another choice of orbitals often changes a share by 10 to 60% of itself, and typically moves a centre by 0.1 eV, or by 0.3 for an early metal's d and 0.7 for a metal's p."}, "notes": ["Our DFT code projects the states on free atoms' orbitals, made orthogonal by Löwdin's method, and our own script averages over energy, so counts and shares are approximate.", "A shell's centre is the mean energy of the middle 80% of its filled states, over all its element's atoms, and its marks are the means around their 10% and 90% points. Its count includes its share of the bonds, so a formally empty shell has one too.", "What a shell has below the lowest energy that is counted, as in the 2s bands of N, O and F, is left out, so its count can be short.", "Energies are from the valence-band top, and states are counted down to −12 eV. A shell may have gaps between its marks, so its centre is a mean and needn't be a level. Weight in a distant band can pull a mark far out, and the centre too.", "The shares of the highest filled and the lowest empty state are means over any states that are degenerate with them. Those within 0.3 eV can differ, since a flatter band nearby can outweigh that state.", "The rest of the states lies in shells that aren't named, such as most elements' outer s, or in no orbital, as between the atoms. Most metals' empty p shells aren't projected on, so their neighbours' counts and shares take in part of that weight.", "The empty d shell of Ca is projected on for the shares, and not for the counts.", "The d shell of Ca is wide enough to take in part of the neighbours' states, so its weight in the filled states can be too high.", "These states are calculated without spin–orbit coupling, which would split Pt 5d.", "The remaining notes are on the crystal's structure and ground state.", "In our tests on compounds of Rh, Ir, Pd, Pt or Au with oxygen or a halogen, the gap in r²SCAN was typically 30 to 50% narrower than HSE06's, which may itself be too wide.", "With spin–orbit coupling a gap in r²SCAN is usually too narrow, so it needn't be nearer the real one than the gap without."], "values": {"filled_shells": {"Pt 5d": {"electrons_per_atom": 7.3, "centre_eV": -3.14, "lower_mark_eV": -6.4, "upper_mark_eV": -0.1}, "F 2p": {"electrons_per_atom": 5.6, "centre_eV": -3.41, "lower_mark_eV": -5.8, "upper_mark_eV": -1.6}}, "shares_within_0.3_eV_of_the_valence_band_top_percent": {"Pt 5d": 54, "F 2p": 44, "Ca 3d": 1, "the rest": 1}, "shares_within_0.3_eV_of_the_conduction_band_bottom_percent": {"Pt 5d": 55, "F 2p": 37, "Ca 3d": 2, "the rest": 6}, "shares_of_the_highest_filled_state_percent": {"Pt 5d": 50, "F 2p": 49, "the rest": 1}, "shares_of_the_lowest_empty_state_percent": {"Pt 5d": 56, "F 2p": 34, "Ca 3d": 3, "the rest": 7}}, "structure": {"cell": {"a": 5.175, "c": 9.996}, "sites": [["Ca", "2c", "1/3", "2/3", 0.25], ["Pt", "2b", 0, 0, 0], ["F", "12i", -0.0024, 0.3013, 0.1148]], "relaxed_in": "r²SCAN", "starting_structure": "a calculated one from the Alexandria database"}, "ground_state": {"method": "r²SCAN", "program": "our DFT code", "energy_above_hull_meV_per_atom": 0, "magnetic_order": "none"}, "run_times": {"this_property": ["Our DFT code, r²SCAN single point with density of states, 2 runs (16 atoms, 108 k-points, 1,014-point k-mesh for the density of states): 14 s each on 16 vCPUs (AMD EPYC).", "Of these, the runs added for the analysis of the shells (methods run: r²SCAN) used 3.7 vCPU-minutes.", "Of these, the runs added for the analysis of the band edges (methods run: r²SCAN) used 3.7 vCPU-minutes.", "A calculation may also rest on runs that weren't added for it."]}}